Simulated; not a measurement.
{"title": "A matched pair for the selective deposition of Mo: MoCl₅, with pyrrole as the inhibitor, on Mo(110) and on Si₃N₄", "precursor": "MoCl₅ [molybdenum pentachloride]", "inhibitor": "pyrrole", "co-reactant": "H₂ [hydrogen]", "series": ["Selective deposition: MoCl₅ [molybdenum pentachloride], after each inhibitor, on two surfaces. The first is bare Mo(110), and the second is amorphous Si₃N₄ with 4.3 NH₂ and 4.3 NH per nm²"], "method": "Plane-wave PAW DFT, on periodic slabs. Learned potentials quenched any glass and proposed the poses and paths, and r²SCAN+rVV10 refined the lowest, so it gives the structures, bond lengths and charges. The other functionals' energies are single points on those structures, with hybrids only where the slab has a gap. A lower pose or path may exist, and only a few sorts of first reaction were searched. On a layer those were up to three sorts at what is left of the surface, and one attack on the inhibitor.", "known_errors": "Such calculations failed our test of whether they predict a measured selectivity. A kinetic rule, which we fixed beforehand, turned their energies into a call of growth on one surface, on the other, or with no selectivity. It was right for 22 of 50 published cases (44%), where always saying “no selectivity” is right for 25. Of the 25 selective cases it got 6 and had 3 backwards, and it called 9 of the other 25 selective. Where all the functionals agreed it was right for 19 of 38. On 24 further cases it got 11, as does that same guess. This tests the slabs, the energies and that rule together, and says nothing of any one energy's accuracy. The simpler comparisons of rates that are given here weren't tested themselves, and neither they nor the methods' agreement should be read as a forecast of whether or where a film grows. Each surface is one small, ideal patch, which is taken to stay as it is. A rate is that of the most reactive site that was found, however scarce, so a face with few such sites can seem as reactive as one with many. Steps, grain boundaries, dirt, later reactions, the precursor's decomposition in the gas and the growth of nuclei are left out, so a ratio of first steps' rates isn't a film's selectivity. This method's transition states missed our check against measurements: r²SCAN+rVV10 put 18 of 19, mostly of small molecules on silicon and metals, lower against the gas than experiments do, and was off by 0.38 eV on average (76% of their mean size, or 3.7 decades in a rate at 250 °C), and rev-vdW-DF2 by 0.30 eV (59%). A second check judged r²SCAN+rVV10's mean errors by pass marks that we fixed beforehand. Its measurements are mostly of small molecules, and its desorptions mostly of weakly bound ones, near 200 K. The 55 free-energy barriers to desorption from metals were 22% off, mostly too high, which passes, but is no better than guessing one value for all (rev-vdW-DF2 was 30% off, mostly too low, and misses). Without Au and Ag r²SCAN+rVV10's error is 32%, which would miss. The 31 on bare oxides and graphite were 18% off, which passes (rev-vdW-DF2 was 29% off, and misses). The 20 prefactors of desorption were 1.5 decades off, mostly too high, which only just passes, but is no better than guessing one value for all. The 16 free-energy barriers to a first reaction on metals were 26% off, mostly too low, which misses (rev-vdW-DF2 was 26% off, mostly too low, and misses). The 14 free-energy barriers to a layer's decomposition on metals were 51% off, mostly too high, which misses, and is no better than guessing one value for all (rev-vdW-DF2 was 50% off, and misses). The worst was four times too high, in a perfect layer that left its fragments no free site, and 3 more layers gave no value. The 10 chances that a precursor reacts at a collision were 4.2 decades off, too high in 8, which misses, and is no better than guessing one value for all (rev-vdW-DF2 was 4.0 decades off, too high in 8, and misses). About half of those references are our estimates from the dose that saturates a face, whereas the calculation is for its best site. The 12 chances that H₂ or CH₄ reacts at a collision with a metal were 1.6 decades off, too high in 12, which passes (rev-vdW-DF2 was 1.0 decades off, too high in 10, and passes). The 43 full layers' densities were 27% off, which misses. On metals the outcome was right for 42 of 43 molecules that react on heating, and 18 of 27 that leave whole, which misses. Another 5 of its slowest cases hadn't ended. No rate was checked for a precursor of Mo, Ru or Hf, on a native oxide, or for any precursor on a layer. The Si₃N₄ slab isn't in its lowest form. The values here count from the slab as it was prepared, unless they say otherwise.", "definitions": "Energies are electronic ones, in eV, with no zero-point term. A binding energy, a top and a reaction energy count from the surface and the molecule apart, and are negative where they lie lower. A reaction's top is its highest saddle, or what stands in for one, and its products may lie higher still. Its barrier is that top above the whole molecule's bound state, as it's given. No barrier was searched between that state and the gas or a path's start, so the desorption barrier is taken as the binding's size. A reaction's values are those of the site where its path was followed, and its product may lie lower at another. A table of the fastest reaction's rates takes each method's own fastest at each temperature. But on a layer each reaction's way in from the gas was followed too, and gives the top where it's the harder step. A layer's loss counts from the intact layer, with any co-reactant apart. It's that of one of the better-held molecules, so a weaker one may go sooner, and the last ones later. A method that has no value for it is given r²SCAN+rVV10's in the fates. Those and the uptakes are a freshly dosed layer's, before any co-reactant. A star marks what is bound to the surface, and ·H a molecule or ligand that has taken up a hydrogen.", "rates": {"about": "Rates are by transition-state theory, from each named method's energies on r²SCAN+rVV10's structures, with a value for each temperature. The spread is the range of the methods' logarithms. rev-vdW-DF2 and optB88-vdW are close kin, so their agreement shows little. Gases are ideal, with their translation, rigid rotation, symmetry number and spin. Calculated vibrations are r²SCAN+rVV10's harmonic ones, of the whole molecule and of the surface's light atoms that it engages. A small imaginary one counts as real, and any under 50 cm⁻¹ is raised to that. Vibrations from the clean face are r²SCAN+rVV10's harmonic ones for the same sort of state without the inhibitor, so they leave out any entropy that crowding takes. Estimated vibrations come from a rule of ours, which turns a gas's rigid motions into soft vibrations and is fitted to calculated ones, so their prefactors are only typical ones. On 919 calculated states, most of them outside that fit, it misses the free energy's thermal part by 12% on average (about 13-fold in a rate at 280 °C), and by far more with bulky ligands, so it's shifted to match a like calculated state where there is one. Every site is taken to cover 0.2 nm², to match the calculated one, to ignore its neighbours and to trap each molecule that strikes it while it's empty. Desorption follows from that by detailed balance. “At once” marks a constant over kT/h, about 10¹³ s⁻¹, where this theory fails and no spread is given. A reaction's rate is how fast an unreacted site is converted for good, if that were its only reaction. A product can fall back until its by-product leaves, or until a further step uses it up, which is assumed to take a second. Only the time that a site spends unreacted is counted, so a rate can exceed that step's. A reaction with no barrier, whose product lies below the bound molecule, is taken straight from the gas, with no wait as that molecule, so its rate is an upper limit. A layer's group that leaves as a molecule counts as lost only once it's in the gas. An H atom that splits off an arriving molecule on a metal is assumed not to return. The rate includes the wait for a molecule, so it can't exceed the collisions, and methods that all reach that limit may still differ on the barrier. Tunnelling, other conformers and a weakly bound molecule's free gliding are left out, so the spread isn't the whole error. These are single steps on an ideal face, and not rates of growth.", "celsius": [250, 400, 550], "pressures_Pa": {"inhibitor": 100, "co-reactant": 100}}, "surfaces": {"Mo(110)": {"is": "bare Mo(110)", "work_function_eV": {"r²SCAN+rVV10": 4.74}}, "Si₃N₄": {"is": "amorphous Si₃N₄ with 4.3 NH₂ and 4.3 NH per nm²", "note": "This is one patch of 1.2 nm² of one glass, whose sites differ from each other and from other patches'. Its top has tetrahedra that share an edge, which may be unusually reactive.", "slab's_band_edges_from_the_vacuum_eV": {"r²SCAN+rVV10": {"highest_filled": -4.53, "lowest_empty": -0.76}, "HSE06-D3(BJ)": {"highest_filled": -5.15, "lowest_empty": -0.75}}}}, "precursor_on_the_clean_surfaces": {"Mo(110)": {"cell": "1.12 nm², 64 atoms before the gas, 3×3 k-points and 510 eV", "doubts": ["Some of these results are doubtful; see the notes after them."], "whole_molecule": {"held_by": "4 bonds between its Mo and the face's Mo and 8 bonds between its Cl and the face's Mo", "shortest_distances_Å": {"its Mo to the face's Mo": 2.58, "its Cl to the face's Mo": 2.41}, "its_most_stretched_bond": "Mo–Cl, by 16%", "binding_energy_eV": {"r²SCAN+rVV10": -6.78, "rev-vdW-DF2": -6.31, "optB88-vdW": -6.23, "spread": "0.55 eV (8%)"}, "vibrations": "calculated", "desorption": {"log10_prefactor_per_second_at_400_C": 17.4, "log10_rate_constant_per_second": {"r²SCAN+rVV10": [-46.6, -32.3, -23.3], "rev-vdW-DF2": [-42.0, -28.8, -20.4], "optB88-vdW": [-41.3, -28.2, -19.9], "spread": [5.3, 4.1, 3.4]}}}, "fastest_reaction_by_r²SCAN+rVV10_at_400_C": {"equation": "MoCl₅ → MoCl₄* + Cl*", "doubts": ["Some of these results are doubtful; see the notes after them."], "sort": "scission of its Mo–Cl bond", "bader_charge_of_the_gas's_atoms_at_its_end_e": -2.19, "reaction_energy_eV": {"r²SCAN+rVV10": -7.56, "rev-vdW-DF2": -6.98, "optB88-vdW": -6.85, "spread": "0.71 eV (9%)"}, "vibrations": "calculated", "notes_on_the_results": {"doubts": ["No barrier was found on the path to its product, so its rate is an upper limit."]}}, "notes_on_the_results": {"doubts": ["The search for poses also met a reacted state (MoCl₅ → MoCl₃* + Cl* + Cl*) at about -7.7 eV in r²SCAN+rVV10, below the bound molecule and every product on the surface that is given. No path to it is given, so the molecule may be held more firmly than these values and rates suggest."]}}, "Si₃N₄": {"cell": "1.16 nm², 105 atoms before the gas, 1×1 k-points and 510 eV", "doubts": ["Some of these results are doubtful; see the notes after them."], "whole_molecule": {"held_by": "1 bond between its Mo and the face's N and 2 hydrogen bonds between its Cl and the face's H", "shortest_distances_Å": {"its Mo to the face's N": 1.88, "its Cl to the face's H": 2.08}, "its_most_stretched_bond": "Mo–Cl, by 10%", "bader_charge_of_the_bound_molecule_e": -0.68, "binding_energy_eV": {"r²SCAN+rVV10": -2.49, "rev-vdW-DF2": -2.27, "optB88-vdW": -2.47, "HSE06-D3(BJ)": -2.83, "spread": "0.56 eV (22%)"}, "vibrations": "calculated", "desorption": {"log10_prefactor_per_second_at_400_C": 18.3, "log10_rate_constant_per_second": {"r²SCAN+rVV10": [-4.3, 0.8, 3.9], "rev-vdW-DF2": [-2.2, 2.4, 5.2], "optB88-vdW": [-4.1, 0.9, 4.1], "HSE06-D3(BJ)": [-7.5, 1.9]}}}, "fastest_reaction_by_r²SCAN+rVV10_at_400_C": {"equation": "N–H* + MoCl₅ → N–MoCl₄* + HCl", "sort": "exchange of its Cl with the face's N–H", "lengths_at_its_top_Å": {"N–H, parting": 3.25, "Mo–Cl, parting": 3.53, "Mo–N, forming": 1.92}, "vibrations": "calculated", "log10_prefactor_per_second_at_400_C": 12.4, "notes_on_the_results": {"doubts": ["At its path's end the HCl has given its proton to another atom, so its desorption energy includes its forming again."]}}, "other_reactions": [{"equation": "MoCl₅ → MoCl₅*, with new covalent bonds", "r²SCAN+rVV10": {"reaction_energy_eV": -1.59}, "notes_on_the_results": {"doubts": ["At 400 °C its product mostly falls back."]}}], "notes_on_the_results": {"doubts": ["One of the face's protons moved to, or well towards, another atom under the bound molecule. The binding includes that, and no barrier to it was searched for."]}}}, "inhibitor_on_the_clean_surfaces": {"Mo(110)": {"cell": "1.12 nm², 64 atoms before the gas, 3×3 k-points and 510 eV", "whole_molecule": {"held_by": "6 bonds between its C and the face's Mo and 1 bond between its N and the face's Mo", "shortest_distances_Å": {"its C to the face's Mo": 2.2, "its N to the face's Mo": 2.2}, "its_most_stretched_bond": "C–C, by 8%", "bader_charge_of_the_bound_molecule_e": -1.02, "binding_energy_eV": {"r²SCAN+rVV10": -2.5, "rev-vdW-DF2": -2.25, "optB88-vdW": -2.12, "spread": "0.38 eV (15%)"}, "vibrations": "calculated", "desorption": {"log10_prefactor_per_second_at_400_C": 18.1, "log10_rate_constant_per_second": {"r²SCAN+rVV10": [-5.5, -0.2, 3.1], "rev-vdW-DF2": [4.6], "optB88-vdW": [-1.9, 2.6, 5.4]}}}, "fastest_reaction_by_r²SCAN+rVV10_at_400_C": {"equation": "pyrrole → C₄H₄N* + H*, by C–H scission", "doubts": ["Some of these results are doubtful; see the notes after them."], "sort": "scission of one of its C–H bonds", "lengths_at_its_top_Å": {"C–H, parting": 1.57}, "bader_charge_of_the_gas's_atoms_at_its_end_e": -1.52, "vibrations": "calculated", "log10_prefactor_per_second_at_400_C": 13.7, "notes_on_the_results": {"doubts": ["By r²SCAN+rVV10 at 400 °C its H could return within a second, so its rate holds only if that H is carried off."]}}, "other_reactions": [{"equation": "pyrrole → NC₄H₄* + H*, by N–H scission", "doubts": ["Some of these results are doubtful; see the notes after them."], "notes_on_the_results": {"doubts": ["Its reaction energy is that of a lower form of the product, to which no way was calculated."]}}]}, "Si₃N₄": {"cell": "1.16 nm², 105 atoms before the gas, 1×1 k-points and 510 eV", "whole_molecule": {"held_by": "1 hydrogen bond between its H and the face's N", "shortest_distances_Å": {"its H to the face's N": 2.07}, "bader_charge_of_the_bound_molecule_e": -0.03, "binding_energy_eV": {"r²SCAN+rVV10": -0.79, "rev-vdW-DF2": -0.72, "optB88-vdW": -0.82, "HSE06-D3(BJ)": -0.86, "ωB97M-V": -0.8, "spread": "0.14 eV (18%)"}, "vibrations": "calculated", "desorption": {"log10_prefactor_per_second_at_400_C": 15.9, "log10_rate_constant_per_second": {"r²SCAN+rVV10": [9.6, 11.0, 11.9], "rev-vdW-DF2": [10.3, 11.6, 12.3], "optB88-vdW": [9.3, 10.8, 11.7], "HSE06-D3(BJ)": [8.9, 10.5, 11.5], "ωB97M-V": [9.5, 10.9, 11.8], "spread": [1.1, 0.8]}}}, "fastest_reaction_by_r²SCAN+rVV10_at_400_C": {"equation": "NH₂* + pyrrole → NC₄H₄* + NH₃", "sort": "condensation of its N–H with the face's N–H group", "lengths_at_its_top_Å": {"N–H, parting": 2.67, "H–N, forming": 1.01, "Si–N, forming": 1.9}, "reaction_energy_with_the_by_product_in_the_gas_eV": {"r²SCAN+rVV10": -0.33, "rev-vdW-DF2": -0.32, "optB88-vdW": -0.4, "ωB97M-V": -0.4}, "desorption_barrier_of_the_by_product_eV": {"r²SCAN+rVV10": 0.22, "rev-vdW-DF2": 0.18, "optB88-vdW": 0.22, "HSE06-D3(BJ)": 0.2, "ωB97M-V": 0.21, "spread": "0.04 eV (18%)"}, "vibrations": "calculated and estimated", "log10_prefactor_per_second_at_400_C": 11.6}, "other_reactions": [{"equation": "pyrrole → NC₄H₄* + H*, by N–H scission, opening one of the face's Si–N bonds", "doubts": ["Its top is the highest structure on the lowest way through all that DFT's search calculated, and may be no true saddle.", "Where a top has no imaginary vibration, its softest one is taken as the reaction's.", "Some of these results are doubtful; see the notes after them."], "notes_on_the_results": {"doubts": ["At 400 °C its product mostly falls back.", "Its top has no imaginary vibration among the atoms that were moved, so it's very flat, or needs more of the face to move."]}}]}}, "inhibitor_layers": {"Mo(110)": {"form": "a layer of C₄H₄N from pyrrole, held by N–Mo and C–Mo bonds (pyrrole → C₄H₄N* + ½ H₂)", "molecules_in_the_cell": 7, "molecules_per_nm2": 4.6, "height_Å": 3.9, "bonds_to_the_face": {"C–Mo": {"for_each_molecule": 3.6, "mean_Å": 2.42}, "N–Mo": {"for_each_molecule": 1.9, "mean_Å": 2.28}}, "share_of_the_face_hidden_from_above": 0.98, "widest_opening_from_above_Å": 0.7, "energy_of_adding_the_first_eV": {"r²SCAN+rVV10": -2.15, "rev-vdW-DF2": -1.95, "optB88-vdW": -1.84, "spread": "0.31 eV (14%)"}, "notes_on_the_results": {"doubts": ["At 200 °C, with the inhibitor at 100 Pa and what it gives off at 0.1 Pa, this layer's free energy is about 0.4 eV a cell above that of a layer of 6 molecules, by r²SCAN+rVV10 and a lone molecule's thermal terms. So it would fill only with more of the inhibitor, or less of that gas."]}}, "Si₃N₄": {"form": "a layer of C₄H₄N and H from pyrrole, held by N–Si bonds, in which each molecule has opened one of the face's own bonds (pyrrole → C₄H₄N* + H*)", "doubts": ["Some of these results are doubtful; see the notes after them."], "molecules_in_the_cell": 2, "molecules_per_nm2": 1.7, "height_Å": 3.8, "bonds_to_the_face": {"N–Si": {"for_each_molecule": 1.0, "mean_Å": 1.76}}, "share_of_the_face_hidden_from_above": 0.4, "widest_opening_from_above_Å": 6.9, "widest_opening_with_one_missing_Å": 8.5, "face's_protons_left_in_the_cell": {"N–H": 17}, "energy_of_adding_the_first_eV": {"r²SCAN+rVV10": -2.04, "rev-vdW-DF2": -1.89, "optB88-vdW": -2.06, "HSE06-D3(BJ)": -1.98, "ωB97M-V": -2.02, "spread": "0.17 eV (8%)"}, "notes_on_the_results": {"doubts": ["By r²SCAN+rVV10 this form wouldn't be taken up in 100 s at 100 Pa and then stay for a second, between 100 and 300 °C, so the layer may not form.", "The layer that we call full hides 40% of the face, not counting the face's own groups, and has an opening 6.9 Å wide. One more molecule can be added, and only our criterion on its energy stops the layer there.", "Its first molecule's energy is -2.04 eV in r²SCAN+rVV10, where the separate calculation of its reactions on the clean face gave -0.69, at another site or in another pose or cell."]}}}, "precursor_on_a_full_layer": {"Mo(110)": {"cell": "1.54 nm², with 151 atoms in the slab and its layer, 2×2 k-points and a cutoff of 510 eV", "doubts": ["Some of these results are doubtful; see the notes after them."], "whole_molecule": {"held_by": "the charge that it has traded with the surface, with no bond or hydrogen bond, going by distances", "shortest_distances_Å": {"its Cl to an inhibitor's H": 2.58}, "height_of_its_Mo_above_the_undisturbed_layer's_highest_heavy_atom_Å": 1.1, "bader_charge_of_the_bound_molecule_e": -0.88, "binding_energy_eV": {"r²SCAN+rVV10": -2.31, "rev-vdW-DF2": -1.85, "optB88-vdW": -2.09, "spread": "0.46 eV (20%)"}, "vibrations": "estimated", "desorption": {"log10_prefactor_per_second_at_400_C": 16.8, "log10_rate_constant_per_second": {"r²SCAN+rVV10": [-4.0, 0.6, 3.6], "rev-vdW-DF2": [0.4, 4.1, 6.4], "optB88-vdW": [-1.9, 2.3, 4.9], "spread": [4.4, 3.5, 2.8]}}}, "note_on_the_rates": "They take the molecule to wait as the bound ion, whose coverage isn't known. An empty site's rate, which is an upper limit, has a log10 of 3.1 at 400 °C in r²SCAN+rVV10.", "other_reactions": [{"equation": "[C₄H₄N]* + MoCl₅ → Cl* + [C₄H₄N]MoCl₄*, where the inhibitor's group is in square brackets", "doubts": ["Some of these results are doubtful; see the notes after them."], "r²SCAN+rVV10": {"reaction_energy_eV": -1.75}, "notes_on_the_results": {"doubts": ["At 400 °C its product mostly falls back.", "Its saddle wasn't followed down to the reactants and the products."]}}], "notes_on_the_results": {"doubts": ["The bound precursor is partly or wholly an ion, with no bond to the face or the layer. Such ions repel, so this binding holds only for about one to a cell, and doesn't show that they would fill the sites. No hybrid checked that transfer of charge, which semilocal functionals tend to overstate."]}}, "Si₃N₄": "It wasn't calculated, since this layer isn't shown to stay at any of these temperatures, by any of the methods."}, "precursor_on_a_layer_with_one_molecule_missing": {"Mo(110)": {"cell": "1.54 nm², with 142 atoms in the slab and its layer, 2×2 k-points and a cutoff of 510 eV", "doubts": ["Some of these results are doubtful; see the notes after them."], "not_searched": ["No further reaction was searched, since in the learned potential the precursor reacts freely with the face itself."], "whole_molecule": {"held_by": "bonding of its Cl to the face's Mo and bonding of its Mo to an inhibitor's N", "shortest_distances_Å": {"its Cl to the face's Mo": 2.43, "its Mo to an inhibitor's N": 2.17}, "height_of_its_Mo_above_the_undisturbed_layer's_highest_heavy_atom_Å": -0.5, "bader_charge_of_the_bound_molecule_e": -1.18, "binding_energy_eV": {"r²SCAN+rVV10": -3.67, "rev-vdW-DF2": -2.95, "optB88-vdW": -3.08, "spread": "0.72 eV (20%)"}, "vibrations": "estimated", "desorption": {"log10_prefactor_per_second_at_400_C": 18.1, "log10_rate_constant_per_second": {"r²SCAN+rVV10": [-16.0, -8.4, -3.6], "rev-vdW-DF2": [-9.1, -3.0, 0.8], "optB88-vdW": [-10.3, -3.9, 0.1], "spread": [6.9, 5.4, 4.4]}}}, "fastest_reaction_by_r²SCAN+rVV10_at_400_C": {"equation": "MoCl₅ → MoCl₄* + Cl*", "doubts": ["Some of these results are doubtful; see the notes after them."], "sort": "scission of its Mo–Cl bond", "reaction_energy_eV": {"r²SCAN+rVV10": -3.57, "rev-vdW-DF2": -2.88, "optB88-vdW": -3.18, "spread": "0.69 eV (19%)"}, "vibrations": "from the clean face and estimated", "notes_on_the_results": {"doubts": ["No barrier was found on the path to its product. By r²SCAN+rVV10 at 400 °C its product mostly falls back, so its rate rests on the assumed further step, and would be higher if that is quicker, as when its parts move apart on the metal or one of them desorbs.", "That nothing hinders its way from the gas is the learned potential's finding alone.", "The search moved inhibitors by up to 2.4 Å across the face, and the energies include that. No barrier to those moves was calculated, so the layer may block more than this shows.", "Other bonds changed too, or an inhibitor was pushed up, and the energies include that."]}}, "other_reactions": [{"equation": "MoCl₅ → its products* (Mo–Cl parted)", "doubts": ["Some of these results are doubtful; see the notes after them."], "r²SCAN+rVV10": {"reaction_energy_eV": -2.72}, "notes_on_the_results": {"doubts": ["No barrier was found.", "At 400 °C its product mostly falls back.", "That nothing hinders its way from the gas is the learned potential's finding alone.", "Its product has a MoCl₄ with no bond to the face or the layer. Whether that would stay wasn't calculated.", "The search moved inhibitors by up to 2.1 Å across the face, and the energies include that. No barrier to those moves was calculated, so the layer may block more than this shows."]}}], "notes_on_the_results": {"doubts": ["The search moved inhibitors by up to 1.7 Å across the face, and the energies include that. No barrier to those moves was calculated, so the layer may block more than this shows."]}}, "Si₃N₄": "It wasn't calculated, since this layer isn't shown to stay at any of these temperatures, by any of the methods."}, "comparison": {"about": "These are calculated steps on ideal slabs, and no forecast of whether or where a film grows, even where the methods agree. A rule that we built on such steps called 22 of 50 published cases of selective deposition rightly (44%), where always saying “no selectivity” gets 25. What follows comes from the same states as the rates above. The precursor's uptake is how often an empty site gains it for at least a second. Where the bound molecule stays that long, every collision is assumed to count, less any that a calculated saddle before that state turns back. Otherwise it's the collisions times the chance of its likeliest reaction that leaves its central atom there. It has a range where a product can fall back or carry that atom off, or where the whole molecule, if it ignored its neighbours, would fill most sites but leaves within a second, as the further step that uses that state up takes a second or no time. Where r²SCAN+rVV10 has a by-product leave within that second, its calculated exit is the further step, and gives no range. By our own criterion the inhibitor stays where a lone molecule takes the layer's form within 100 s at 100 Pa, and then can't return to the gas within a second. A form that loses an H to a metal, or an acidic one to a bare metallic nitride's N or a metal's adsorbed O (whose hop to the metal is assumed), stays instead unless it's over 0.2 eV uphill in free energy, with that H adsorbed or gone as H₂ at 0.1 Pa, and always where we lack the H's energy. The layer is then taken to be complete, unless heat removes one of its molecules, or takes one over the top of a scission on a metal (other than a β hydrogen's), within a second, which may only thin it, and the precursor then has no rate. Nor has it where a form that wouldn't last crosses such a top, or loses one of two fragments other than H, sooner than it returns to the gas. Otherwise, where no form stays the surface is taken to be clean, though a few molecules may still break there, and where only another form does, whose layer wasn't calculated, the precursor has no rate. A layer is full by our own cut-off on what a further molecule gains, and a missing molecule's site is as it was before the inhibitor came. Further bonds, cross-links and reactions of a molecule's leftover ligands are left out, and only a few sorts of loss were searched. A form that has given off a by-product is assumed not to return, though on a hydroxylated oxide it might, by taking a neighbouring OH's proton.", "the_inhibitor's_fate": {"Mo(110)": {"note": "These leave out its decomposition, which has no calculated rate.", "r²SCAN+rVV10": ["stays but may not fill its layer", "stays but may not fill its layer", "stays but may not fill its layer"], "rev-vdW-DF2": ["stays but may not fill its layer", "stays but may not fill its layer", "stays but may not fill its layer"], "optB88-vdW": ["stays but may not fill its layer", "stays but may not fill its layer", "stays but may not fill its layer"]}, "Si₃N₄": {"r²SCAN+rVV10": ["doesn't stay by the paths that were found", "doesn't stay by the paths that were found", "has no known fate (its layer's energies and a lone molecule's disagree)"], "rev-vdW-DF2": ["doesn't stay by the paths that were found", "doesn't stay by the paths that were found", "doesn't stay by the paths that were found"], "optB88-vdW": ["doesn't stay by the paths that were found", "doesn't stay by the paths that were found", "has no known fate (its layer's energies and a lone molecule's disagree)"], "HSE06-D3(BJ)": ["doesn't stay by the paths that were found", "doesn't stay by the paths that were found", "has no known fate (its layer's energies and a lone molecule's disagree)"], "ωB97M-V": ["doesn't stay by the paths that were found", "doesn't stay by the paths that were found", "has no known fate (its layer's energies and a lone molecule's disagree)"]}}, "log10_of_the_precursor's_uptake_on_Mo(110)_over_that_on_Si₃N₄": {"without the inhibitor": {"r²SCAN+rVV10": [0.0, 0.1, 0.5], "rev-vdW-DF2": [0.0, 0.5, "0.4 to 1.4"], "optB88-vdW": [0.0, 0.0]}}, "at_400_C": {"the inhibitor": "By r²SCAN+rVV10, on Mo(110) the inhibitor stays but may not fill its layer, and on Si₃N₄ it doesn't stay by the paths that were found. On Mo(110) the full layer's free energy is about 0.8 eV a cell above that of 5 of its 7 molecules, with its by-product at 0.1 Pa, so it may not fill. On Mo(110) no rate is given for the layer's loss by heat or H₂. On Si₃N₄ the inhibitor's own barrier is rough, as its top is no saddle. The film's own surface is like Mo(110), so in this model further doses of the inhibitor would fare on the film as they do there.", "without the inhibitor": "By r²SCAN+rVV10, on Mo(110) the precursor binds by 6.8 eV and stays, and is assumed to be taken up at every collision, which is an upper limit, as any barrier on its way in is left out. On Si₃N₄ the precursor is taken up by reacting (N–H* + MoCl₅ → N–MoCl₄* + HCl), at about 10^4 s⁻¹. On Si₃N₄ that uptake is an empty site's, but most sites hold the whole molecule, and so react at about 10^2 s⁻¹. Its calculated uptake is within tenfold on the two by all 3 methods. It's over 1 s⁻¹ on both by all 3 methods."}}, "run_times": {"about": "Measured hours of all the calculations that this pair draws on, most of which other records share. A card is a GPU.", "programs": ["dft", "dft", "PET-MAD-S 1.6.0", "simple-dftd3 1.7"], "r²SCAN+rVV10": {"core_hours": 1379.53, "card_hours": 0.51}, "rev-vdW-DF2": {"core_hours": 167.74}, "optB88-vdW": {"core_hours": 169.51}, "HSE06-D3(BJ)": {"core_hours": 1.83, "card_hours": 0.12}, "ωB97M-V": {"core_hours": 4.24, "card_hours": 0.12}, "searches, and other runs": {"core_hours": 375.46, "card_hours": 0.23}}}